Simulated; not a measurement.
{"formula": "Ta2Ru3Sn2", "space_group": "R3m", "property": "piezoelectric response", "method": {"name": "r²SCAN, from the Berry phases and stresses of strained cells, the Born charges and the vibrations at Γ, at 0 K", "program": "dft", "known_error": "In our tests of r²SCAN on three crystals like wurtzite, d₃₃ was 2 to 20% from the measured one, and a soft crystal's coefficients, or those whose electrons' and atoms' parts largely cancel, can be much further off."}, "notes": ["The coefficients are the independent ones of one domain, in Voigt's notation, with x along a and y in the plane of a and b. e is for a held strain, and d for a free crystal. Both change sign in the inverted crystal.", "The values leave out spin–orbit coupling.", "The remaining notes are on the crystal's structure and ground state.", "In an intermetallic compound, boride, carbide or silicide of a transition metal, the gap in r²SCAN can be too wide as well as too narrow."], "structure": {"cell": {"a": 4.431, "c": 21.524}, "sites": [["Ta", "3a", 0, 0, 0], ["Ta", "3a", 0, 0, 0.4939], ["Ru", "3a", 0, 0, 0.1239], ["Ru", "3a", 0, 0, 0.6198], ["Ru", "3a", 0, 0, 0.8724], ["Sn", "3a", 0, 0, 0.254], ["Sn", "3a", 0, 0, 0.743]], "relaxed_in": "r²SCAN", "starting_structure": "a calculated one from the Open Quantum Materials Database"}, "values": {"largest_longitudinal_e_C_per_m2": 1.24, "largest_longitudinal_d_pC_per_N": 6.1, "largest_shear_d_pC_per_N": 11.6, "size_of_hydrostatic_d_pC_per_N": 0.1, "largest_longitudinal_g_mV_m_per_N": 13.4, "largest_thickness_coupling_k2_percent": 1.0, "largest_shear_thickness_coupling_k2_percent": 2.5, "largest_clamped_film_e31f_C_per_m2": 1.6, "largest_harvesting_figure_GPa": 5.6, "e_C_per_m2": {"e15": 0.37, "e22": 1.11, "e31": 0.27, "e33": -0.55}, "d_pC_per_N": {"d15": 4.1, "d22": 5.4, "d31": 1.2, "d33": -2.6}, "elastic_constants_GPa": {"C11": 359, "C12": 153, "C13": 140, "C33": 350, "C44": 95.9, "C14": 1.3}}, "ground_state": {"method": "r²SCAN", "program": "dft", "energy_above_hull_meV_per_atom": 0, "magnetic_order": "none"}, "notes_on_the_results": {"notes": ["The longitudinal e is largest in size along (x, y, z) = (0.00, 0.97, 0.23), at +1.24 C/m². Of that, +0.18 comes from the electrons with the atoms held, and +1.06 from the atoms' shifts.", "A plate's most nearly longitudinal thickness vibration has a coupling k² of up to 1.0%, with the plate's normal along (x, y, z) = (0.00, 0.97, 0.26). Along it, the static permittivity with the cell held is 50.4, and the stiffness against stretching is 354 GPa. A shear thickness vibration's k² is up to 2.5%, with the normal along a. Its motion is along (x, y, z) = (0.00, 1.00, 0.04), with an e of 1.10 C/m² in size and a stiffness at zero field of 103 GPa. The static permittivity along that normal is 50.8.", "In a film that its substrate holds in the plane, the transverse coefficient e₃₁,f, which is the charge on its faces for a stretch in the plane, is up to 1.60 C/m² in size, with the film's normal along (x, y, z) = (0.00, 1.00, 0.06). With that normal, e₃₁,f is −1.60 C/m² for a stretch along (x, y, z) = (1.00, 0.00, 0.00), against −0.53 for one across that. Of the −1.60, −0.26 comes from the electrons with the atoms held, and −1.34 from the atoms' shifts. The harvesting figure e₃₁,f²/ε is up to 5.6 GPa, with the normal along (x, y, z) = (0.00, 1.00, 0.07), where the film's relative permittivity is 51.3.", "In size, the largest longitudinal d is 6.1 pC/N, along (x, y, z) = (0.00, 0.97, 0.25). The largest voltage coefficient g of a plate with electrodes on its faces, which is d over the free crystal's permittivity, both along its normal, is 13.4 mV m/N, along (x, y, z) = (0.00, 0.97, 0.26). The largest shear coefficient of any cut is 11.6 pC/N in size, with the field along a, and the shear in a plane that contains the field. The hydrostatic coefficient, which is the polarisation that an equal pressure on all sides gives, is 0.1 pC/N in size. For a field along the polar axis, in whichever sense gives the larger result, the least of the three principal strain coefficients is −1.2 pC/N."]}, "run_times": {"this_property": ["r²SCAN DFPT Γ-point phonons, permittivity and Born charges with their ground state (7 atoms, 196 k-points, further k-points of its own for the field's response): 32 s on 16 vCPUs (AMD EPYC).", "r²SCAN single point with Berry-phase polarisation, 5 runs (7 atoms, 8×8×8 k-mesh): 21 to 42 s each on 4 vCPUs (AMD EPYC), summing to 2.9 min.", "Together these used 20 vCPU-minutes."]}}